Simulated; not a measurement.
{"material": "amorphous Hf₀.₇Y₀.₃O₁.₈₅ on 4H-SiC", "family": "amorphous insulators on GaN and silicon carbide", "design": {"channel": "4H-SiC", "host": "Hf", "guest": "Y", "share": 0.3, "nitrogen": 0}, "what": "one periodic stack of amorphous Hf₀.₇Y₀.₃O₁.₈₅ and 4H-SiC(0001), with two interfaces", "formula": "Hf23Y10C120H24O73Si120", "method": "Quenched from the melt with the learned potential PET-MAD, and partly relaxed in r²SCAN with the channel's inner planes held. The barriers use this stack's line-up, HSE06 edges for the channel, and dielectric-dependent PBE0 edges for the vibrating glass. The channel is two mirrored halves, whose backs are capped with hydrogen and face each other across a gap.", "check_against_measurements": {"summary": "Barriers for holes were compared with 18 photoemission values from three groups, mostly of simple oxides on GaN. A change of insulator within one group's values was 0.63 eV off, against 1.03 eV for predicting no change, but among the metal oxides alone it was hardly better than predicting no change. Barriers for electrons failed the same check (1.6 eV off, no better than no change), and oxynitrides, the interface's own dipole and the other properties are unchecked.", "properties": {"barrier for holes": {"bar": "missed, with an error in a change of 0.63 eV, where 0.5 was allowed and predicting no change gives 1.03", "least_change_taken_as_resolved": "0.65 eV"}}, "failed": {"barrier for electrons": "an error in a change of 1.63 eV, against a bar of 0.50 and 1.60 for predicting no change"}}, "known_limit": "Against 12 measured cases on GaN and SiC, ten of this method's conduction edges were within about 0.8 eV, as often high as low. MgO's was about 3 eV too low, and that of an oxide of Al and Ti 1.5 eV too high. So a change in the barrier for electrons between insulators was no better than predicting none.", "caveats": ["By our own rule, a cell is partly crystallised if its cations' strongest Bragg peak is over half a perfect crystal's. Glassy ones have 0.15 to 0.4 of it, and some lie between.", "The hybrid's gaps of these glasses can miss those of real films by about 2 eV either way. Silica's is 9.9 eV against a measured 8.9 (Afanas'ev and Stesmans, 2000), and MgO's barriers on GaN are 2.3 eV for holes and 0.1 for electrons, against a measured 1.2 and 2.8 (Supardan and colleagues, 2019)."], "against_photoemission": "This very pair wasn't compared. In the check's HfO₂ on 4H-SiC, the insulator's conduction edge over the channel's valence edge is 0.23 eV above one group's measured value, and the barrier for holes is 0.57 eV above one group's measured value. This design may miss by another amount.", "quench_ps": 14.1, "partly_crystallised": false, "strongest_bragg_peak_of_the_cations": 0.31, "barriers_ev": {"electrons": 1.026, "holes": 2.025}, "r2scan_gap_at_one_k_point_ev": 1.834, "largest_force_left_ev_angstrom": 0.106, "structure_from_learned_potential": {"lattice_angstrom": [[9.228, 5.328, 0.0], [-9.228, 5.328, 0.0], [0.0, 0.0, 44.441]], "sites_fractional": [["Si", 0.0013, 0.5049, 0.6163], ["Si", 0.1663, 0.8369, 0.6161], ["Si", 0.9972, 0.0017, 0.6167], ["Si", 0.1654, 0.336, 0.6177], ["Si", 0.3324, 0.6694, 0.6161], ["Si", 0.3313, 0.1661, 0.6184], ["Si", 0.4972, 0.5055, 0.6176], ["Si", 0.6627, 0.8339, 0.6165], ["Si", 0.4984, 0.0023, 0.6175], ["Si", 0.6645, 0.3355, 0.6177], ["Si", 0.8299, 0.667, 0.6177], ["Si", 0.8302, 0.1719, 0.616], ["C", 0.1667, 0.6701, 0.6022], ["C", 0.3326, 0.0023, 0.6025], ["C", 0.166, 0.1686, 0.6036], ["C", 0.3313, 0.5021, 0.6028], ["C", 0.4981, 0.8357, 0.6025], ["C", 0.4976, 0.3363, 0.6042], ["C", 0.6649, 0.6685, 0.6026], ["C", 0.8305, 0.0024, 0.603], ["C", 0.6632, 0.1697, 0.6025], ["C", 0.8319, 0.5008, 0.6032], ["C", 0.9974, 0.8341, 0.6031], ["C", 1.0, 0.3368, 0.6027], ["Si", 0.1668, 0.6673, 0.5598], ["Si", 0.3334, 0.0006, 0.5602], ["Si", 0.1668, 0.1671, 0.5606], ["Si", 0.3331, 0.5002, 0.5602], ["Si", 0.4996, 0.8339, 0.5601], ["Si", 0.4995, 0.3338, 0.5608], ["Si", 0.6663, 0.6668, 0.5602], ["Si", 0.8327, 0.0002, 0.5602], ["Si", 0.6657, 0.1673, 0.5601], ["Si", 0.8328, 0.4998, 0.5603], ["Si", 0.9993, 0.8333, 0.5603], ["Si", 0.0002, 0.334, 0.5601], ["C", 0.1667, 0.5, 0.5459], ["C", 0.3333, 0.8333, 0.5459], ["C", 0.1667, 1.0, 0.5459], ["C", 0.3333, 0.3333, 0.5459], ["C", 0.5, 0.6667, 0.5459], ["C", 0.5, 0.1667, 0.5459], ["C", 0.6667, 0.5, 0.5459], ["C", 0.8333, 0.8333, 0.5459], ["C", 0.6667, 1.0, 0.5459], ["C", 0.8333, 0.3333, 0.5459], ["C", 0.0, 0.6667, 0.5459], ["C", 0.0, 0.1667, 0.5459], ["Si", 0.1667, 0.5, 0.5033], ["Si", 0.3333, 0.8333, 0.5033], ["Si", 0.1667, 1.0, 0.5033], ["Si", 0.3333, 0.3333, 0.5033], ["Si", 0.5, 0.6667, 0.5033], ["Si", 0.5, 0.1667, 0.5033], ["Si", 0.6667, 0.5, 0.5033], ["Si", 0.8333, 0.8333, 0.5033], ["Si", 0.6667, 1.0, 0.5033], ["Si", 0.8333, 0.3333, 0.5033], ["Si", 0.0, 0.6667, 0.5033], ["Si", 0.0, 0.1667, 0.5033], ["C", 0.1667, 0.6667, 0.4891], ["C", 0.3333, 0.0, 0.4891], ["C", 0.1667, 0.1667, 0.4891], ["C", 0.3333, 0.5, 0.4891], ["C", 0.5, 0.8333, 0.4891], ["C", 0.5, 0.3333, 0.4891], ["C", 0.6667, 0.6667, 0.4891], ["C", 0.8333, 0.0, 0.4891], ["C", 0.6667, 0.1667, 0.4891], ["C", 0.8333, 0.5, 0.4891], ["C", 0.0, 0.8333, 0.4891], ["C", 0.0, 0.3333, 0.4891], ["Si", 0.1667, 0.6667, 0.4467], ["Si", 0.3333, 0.0, 0.4467], ["Si", 0.1667, 0.1667, 0.4467], ["Si", 0.3333, 0.5, 0.4467], ["Si", 0.5, 0.8333, 0.4467], ["Si", 0.5, 0.3333, 0.4467], ["Si", 0.6667, 0.6667, 0.4467], ["Si", 0.8333, 0.0, 0.4467], ["Si", 0.6667, 0.1667, 0.4467], ["Si", 0.8333, 0.5, 0.4467], ["Si", 0.0, 0.8333, 0.4467], ["Si", 0.0, 0.3333, 0.4467], ["C", 1.0, 0.5, 0.4326], ["C", 0.1667, 0.8333, 0.4326], ["C", 0.0, 0.0, 0.4326], ["C", 0.1667, 0.3333, 0.4326], ["C", 0.3333, 0.6667, 0.4326], ["C", 0.3333, 0.1667, 0.4326], ["C", 0.5, 0.5, 0.4326], ["C", 0.6667, 0.8333, 0.4326], ["C", 0.5, 1.0, 0.4326], ["C", 0.6667, 0.3333, 0.4326], ["C", 0.8333, 0.6667, 0.4326], ["C", 0.8333, 0.1667, 0.4326], ["Si", 1.0, 0.5, 0.39], ["Si", 0.1667, 0.8333, 0.39], ["Si", 0.0, 0.0, 0.39], ["Si", 0.1667, 0.3333, 0.39], ["Si", 0.3333, 0.6667, 0.39], ["Si", 0.3333, 0.1667, 0.39], ["Si", 0.5, 0.5, 0.39], ["Si", 0.6667, 0.8333, 0.39], ["Si", 0.5, 1.0, 0.39], ["Si", 0.6667, 0.3333, 0.39], ["Si", 0.8333, 0.6667, 0.39], ["Si", 0.8333, 0.1667, 0.39], ["C", 0.1667, 0.6667, 0.3758], ["C", 0.3333, 0.0, 0.3758], ["C", 0.1667, 0.1667, 0.3758], ["C", 0.3333, 0.5, 0.3758], ["C", 0.5, 0.8333, 0.3758], ["C", 0.5, 0.3333, 0.3758], ["C", 0.6667, 0.6667, 0.3758], ["C", 0.8333, 0.0, 0.3758], ["C", 0.6667, 0.1667, 0.3758], ["C", 0.8333, 0.5, 0.3758], ["C", 0.0, 0.8333, 0.3758], ["C", 0.0, 0.3333, 0.3758], ["H", 0.1667, 0.6667, 0.3518], ["H", 0.3333, 0.0, 0.3518], ["H", 0.1667, 0.1667, 0.3518], ["H", 0.3333, 0.5, 0.3518], ["H", 0.5, 0.8333, 0.3518], ["H", 0.5, 0.3333, 0.3518], ["H", 0.6667, 0.6667, 0.3518], ["H", 0.8333, 0.0, 0.3518], ["H", 0.6667, 0.1667, 0.3518], ["H", 0.8333, 0.5, 0.3518], ["H", 0.0, 0.8333, 0.3518], ["H", 0.0, 0.3333, 0.3518], ["Si", 0.9929, 0.4936, 0.9986], ["Si", 0.1645, 0.8312, 0.0078], ["Si", 0.9985, 0.0022, 0.999], ["Si", 0.1669, 0.3349, 0.9996], ["Si", 0.337, 0.6685, 0.9999], ["Si", 0.3314, 0.1653, 0.9995], ["Si", 0.4985, 0.494, 0.9989], ["Si", 0.6691, 0.8314, 0.9985], ["Si", 0.5014, 0.9967, 0.0009], ["Si", 0.6626, 0.3296, 0.9991], ["Si", 0.8294, 0.662, 0.0009], ["Si", 0.8313, 0.1634, 0.0009], ["C", 0.1634, 0.6624, 0.0131], ["C", 0.3328, 0.9983, 0.0141], ["C", 0.1658, 0.1665, 0.0134], ["C", 0.3341, 0.4995, 0.0138], ["C", 0.5027, 0.8323, 0.0144], ["C", 0.4982, 0.3297, 0.0142], ["C", 0.6632, 0.6632, 0.0138], ["C", 0.8325, 0.998, 0.0144], ["C", 0.6658, 0.166, 0.0143], ["C", 0.8302, 0.4955, 0.0141], ["C", 0.9984, 0.8339, 0.014], ["C", 0.9988, 0.3319, 0.014], ["Si", 0.1658, 0.665, 0.0571], ["Si", 0.3339, 0.0005, 0.0574], ["Si", 0.1665, 0.1673, 0.0562], ["Si", 0.3341, 0.4999, 0.0563], ["Si", 0.5015, 0.8331, 0.0566], ["Si", 0.5, 0.3334, 0.0565], ["Si", 0.6651, 0.6656, 0.0563], ["Si", 0.833, 0.9997, 0.0565], ["Si", 0.667, 0.167, 0.0567], ["Si", 0.8321, 0.4982, 0.0564], ["Si", 0.9992, 0.8338, 0.0573], ["Si", 0.9996, 0.333, 0.0565], ["C", 0.1667, 0.5, 0.0707], ["C", 0.3333, 0.8333, 0.0707], ["C", 0.1667, 1.0, 0.0707], ["C", 0.3333, 0.3333, 0.0707], ["C", 0.5, 0.6667, 0.0707], ["C", 0.5, 0.1667, 0.0707], ["C", 0.6667, 0.5, 0.0707], ["C", 0.8333, 0.8333, 0.0707], ["C", 0.6667, 1.0, 0.0707], ["C", 0.8333, 0.3333, 0.0707], ["C", 0.0, 0.6667, 0.0707], ["C", 0.0, 0.1667, 0.0707], ["Si", 0.1667, 0.5, 0.1133], ["Si", 0.3333, 0.8333, 0.1133], ["Si", 0.1667, 1.0, 0.1133], ["Si", 0.3333, 0.3333, 0.1133], ["Si", 0.5, 0.6667, 0.1133], ["Si", 0.5, 0.1667, 0.1133], ["Si", 0.6667, 0.5, 0.1133], ["Si", 0.8333, 0.8333, 0.1133], ["Si", 0.6667, 1.0, 0.1133], ["Si", 0.8333, 0.3333, 0.1133], ["Si", 0.0, 0.6667, 0.1133], ["Si", 0.0, 0.1667, 0.1133], ["C", 0.1667, 0.6667, 0.1275], ["C", 0.3333, 0.0, 0.1275], ["C", 0.1667, 0.1667, 0.1275], ["C", 0.3333, 0.5, 0.1275], ["C", 0.5, 0.8333, 0.1275], ["C", 0.5, 0.3333, 0.1275], ["C", 0.6667, 0.6667, 0.1275], ["C", 0.8333, 0.0, 0.1275], ["C", 0.6667, 0.1667, 0.1275], ["C", 0.8333, 0.5, 0.1275], ["C", 0.0, 0.8333, 0.1275], ["C", 0.0, 0.3333, 0.1275], ["Si", 0.1667, 0.6667, 0.17], ["Si", 0.3333, 0.0, 0.17], ["Si", 0.1667, 0.1667, 0.17], ["Si", 0.3333, 0.5, 0.17], ["Si", 0.5, 0.8333, 0.17], ["Si", 0.5, 0.3333, 0.17], ["Si", 0.6667, 0.6667, 0.17], ["Si", 0.8333, 0.0, 0.17], ["Si", 0.6667, 0.1667, 0.17], ["Si", 0.8333, 0.5, 0.17], ["Si", 0.0, 0.8333, 0.17], ["Si", 0.0, 0.3333, 0.17], ["C", 1.0, 0.5, 0.184], ["C", 0.1667, 0.8333, 0.184], ["C", 0.0, 0.0, 0.184], ["C", 0.1667, 0.3333, 0.184], ["C", 0.3333, 0.6667, 0.184], ["C", 0.3333, 0.1667, 0.184], ["C", 0.5, 0.5, 0.184], ["C", 0.6667, 0.8333, 0.184], ["C", 0.5, 1.0, 0.184], ["C", 0.6667, 0.3333, 0.184], ["C", 0.8333, 0.6667, 0.184], ["C", 0.8333, 0.1667, 0.184], ["Si", 1.0, 0.5, 0.2266], ["Si", 0.1667, 0.8333, 0.2266], ["Si", 0.0, 0.0, 0.2266], ["Si", 0.1667, 0.3333, 0.2266], ["Si", 0.3333, 0.6667, 0.2266], ["Si", 0.3333, 0.1667, 0.2266], ["Si", 0.5, 0.5, 0.2266], ["Si", 0.6667, 0.8333, 0.2266], ["Si", 0.5, 1.0, 0.2266], ["Si", 0.6667, 0.3333, 0.2266], ["Si", 0.8333, 0.6667, 0.2266], ["Si", 0.8333, 0.1667, 0.2266], ["C", 0.1667, 0.6667, 0.2408], ["C", 0.3333, 0.0, 0.2408], ["C", 0.1667, 0.1667, 0.2408], ["C", 0.3333, 0.5, 0.2408], ["C", 0.5, 0.8333, 0.2408], ["C", 0.5, 0.3333, 0.2408], ["C", 0.6667, 0.6667, 0.2408], ["C", 0.8333, 0.0, 0.2408], ["C", 0.6667, 0.1667, 0.2408], ["C", 0.8333, 0.5, 0.2408], ["C", 0.0, 0.8333, 0.2408], ["C", 0.0, 0.3333, 0.2408], ["H", 0.1667, 0.6667, 0.2649], ["H", 0.3333, 0.0, 0.2649], ["H", 0.1667, 0.1667, 0.2649], ["H", 0.3333, 0.5, 0.2649], ["H", 0.5, 0.8333, 0.2649], ["H", 0.5, 0.3333, 0.2649], ["H", 0.6667, 0.6667, 0.2649], ["H", 0.8333, 0.0, 0.2649], ["H", 0.6667, 0.1667, 0.2649], ["H", 0.8333, 0.5, 0.2649], ["H", 0.0, 0.8333, 0.2649], ["H", 0.0, 0.3333, 0.2649], ["Hf", 0.2002, 0.843, 0.7984], ["O", 0.8151, 0.6523, 0.6542], ["O", 0.5188, 0.742, 0.7619], ["O", 0.1677, 0.8354, 0.6532], ["O", 0.3849, 0.9237, 0.8271], ["Hf", 0.5263, 0.5843, 0.7888], ["O", 0.1794, 0.914, 0.878], ["O", 0.9806, 0.48, 0.9618], ["O", 0.8338, 0.6639, 0.9654], ["Hf", 0.6536, 0.5159, 0.6823], ["O", 0.4032, 0.8134, 0.8804], ["O", 0.1049, 0.6501, 0.8251], ["O", 0.7312, 0.6723, 0.7679], ["O", 0.1539, 0.4901, 0.9121], ["Y", 0.869, 0.3537, 0.6877], ["O", 0.0016, 0.845, 0.8253], ["O", 0.3304, 0.0356, 0.7137], ["O", 0.3096, 0.0818, 0.7971], ["O", 0.8001, 0.5075, 0.7121], ["O", 0.3475, 0.8349, 0.7716], ["O", 0.5142, 0.6285, 0.889], ["O", 0.3487, 0.5295, 0.7149], ["O", 0.6604, 0.3379, 0.6557], ["Hf", 0.1696, 0.3489, 0.6983], ["O", 0.9356, 0.5953, 0.8793], ["O", 0.8284, 0.1624, 0.9635], ["O", 0.5979, 0.1751, 0.7777], ["O", 0.0141, 0.5191, 0.6534], ["Y", 0.1352, 0.5593, 0.8674], ["Hf", 0.9311, 0.4866, 0.8016], ["Y", 0.5625, 0.9417, 0.7936], ["Hf", 0.4762, 0.294, 0.9321], ["O", 0.507, 0.0001, 0.9648], ["Hf", 0.5085, 0.2507, 0.8086], ["O", 0.8123, 0.2993, 0.915], ["Y", 0.3672, 0.5497, 0.9321], ["O", 0.4891, 0.4728, 0.9617], ["O", 0.1685, 0.3433, 0.6543], ["Hf", 0.9362, 0.6849, 0.7436], ["O", 0.1839, 0.1824, 0.7113], ["Hf", 0.0027, 0.3213, 0.9337], ["O", 0.4997, 0.0093, 0.6542], ["Hf", 0.285, 0.6444, 0.7474], ["O", 0.3465, 0.3372, 0.9067], ["O", 0.9917, 0.9998, 0.6535], ["Hf", 0.3839, 0.9877, 0.8694], ["O", 0.3109, 0.5081, 0.779], ["Hf", 0.4288, 0.4415, 0.8677], ["O", 0.6641, 0.2013, 0.7121], ["Hf", 0.9771, 0.9824, 0.7957], ["Y", 0.7265, 0.3357, 0.87], ["O", 0.1198, 0.1649, 0.7766], ["O", 0.2578, 0.4454, 0.8534], ["O", 0.638, 0.8979, 0.7099], ["O", 0.9647, 0.1393, 0.9089], ["Hf", 0.7249, 0.8265, 0.7411], ["Hf", 0.4936, 0.7118, 0.6873], ["O", 0.6524, 0.3242, 0.9616], ["Hf", 0.9698, 0.7983, 0.8699], ["O", 0.497, 0.3613, 0.7696], ["O", 0.8175, 0.4849, 0.766], ["Hf", 0.6491, 0.1028, 0.9331], ["Y", 0.8447, 0.5489, 0.9287], ["O", 0.7899, 0.9577, 0.7795], ["O", 0.3419, 0.6769, 0.9641], ["O", 0.8255, 0.1815, 0.6524], ["O", 0.6327, 0.6549, 0.708], ["O", 0.3369, 0.1626, 0.9633], ["O", 0.4872, 0.2037, 0.8538], ["Y", 0.1212, 0.9694, 0.6886], ["O", 0.5558, 0.7329, 0.8239], ["O", 0.0849, 0.6472, 0.7674], ["O", 0.0114, 0.1163, 0.8326], ["O", 0.6803, 0.0368, 0.8489], ["O", 0.956, 0.2256, 0.7054], ["O", 0.1003, 0.5101, 0.7114], ["O", 0.5017, 0.1291, 0.9091], ["O", 0.0708, 0.7552, 0.7089], ["Y", 0.2908, 0.1589, 0.7499], ["O", 0.4989, 0.5223, 0.6549], ["Hf", 0.4845, 0.1429, 0.6844], ["O", 0.9424, 0.3321, 0.8597], ["O", 0.5147, 0.3325, 0.7086], ["Hf", 0.8443, 0.9243, 0.9293], ["O", 0.4783, 0.4285, 0.8238], ["O", 0.0613, 0.8793, 0.7683], ["O", 0.1639, 0.3465, 0.9628], ["O", 0.3503, 0.7658, 0.7084], ["Hf", 0.1711, 0.6825, 0.6818], ["Hf", 0.5908, 0.8229, 0.8661], ["O", 0.6779, 0.9622, 0.9092], ["O", 0.6519, 0.831, 0.6534], ["O", 0.3321, 0.6729, 0.6536], ["Hf", 0.8877, 0.1206, 0.8647], ["O", 0.6865, 0.8365, 0.9619], ["O", 0.8187, 0.8899, 0.871], ["O", 0.9087, 0.8893, 0.7184], ["O", 0.7362, 0.3947, 0.8235], ["O", 0.8981, 0.784, 0.9134], ["Hf", 0.6489, 0.3324, 0.7428], ["O", 0.6374, 0.4351, 0.902], ["Y", 0.8305, 0.0189, 0.6818], ["Y", 0.1558, 0.3329, 0.8085], ["O", 0.9766, 0.3422, 0.7938], ["O", 0.3322, 0.1526, 0.6553], ["O", 0.9893, 0.0009, 0.9627]]}, "structure_after_r2scan": {"lattice_angstrom": [[9.228, 5.328, 0.0], [-9.228, 5.328, 0.0], [0.0, 0.0, 44.441]], "sites_fractional": [["Si", 0.0031, 0.5049, 0.6157], ["Si", 0.1681, 0.8353, 0.6162], ["Si", 0.9994, 0.0005, 0.6168], ["Si", 0.1666, 0.3346, 0.6173], ["Si", 0.3345, 0.6682, 0.6159], ["Si", 0.3336, 0.1652, 0.6184], ["Si", 0.4993, 0.5042, 0.6177], ["Si", 0.6645, 0.8331, 0.6164], ["Si", 0.5, 0.001, 0.6172], ["Si", 0.6663, 0.3342, 0.6171], ["Si", 0.8316, 0.6659, 0.6173], ["Si", 0.832, 0.1697, 0.6157], ["C", 0.1691, 0.6696, 0.602], ["C", 0.334, 0.0013, 0.6026], ["C", 0.1677, 0.1676, 0.6037], ["C", 0.3331, 0.5009, 0.6029], ["C", 0.4998, 0.8349, 0.6025], ["C", 0.4992, 0.3354, 0.6042], ["C", 0.6663, 0.6677, 0.6026], ["C", 0.8325, 0.001, 0.6029], ["C", 0.665, 0.1683, 0.6024], ["C", 0.8331, 0.5001, 0.6028], ["C", 0.9992, 0.8332, 0.6032], ["C", 0.0011, 0.3358, 0.6026], ["Si", 0.1673, 0.6673, 0.5598], ["Si", 0.3335, 0.0003, 0.5603], ["Si", 0.1671, 0.1667, 0.5606], ["Si", 0.3334, 0.5, 0.5602], ["Si", 0.4998, 0.8337, 0.5601], ["Si", 0.4996, 0.3336, 0.5608], ["Si", 0.6665, 0.6667, 0.5602], ["Si", 0.833, 0.9999, 0.5602], ["Si", 0.666, 0.167, 0.5601], ["Si", 0.8329, 0.4996, 0.5602], ["Si", 0.9996, 0.8331, 0.5604], ["Si", 0.0003, 0.3338, 0.5601], ["C", 0.1667, 0.5, 0.5459], ["C", 0.3333, 0.8333, 0.5459], ["C", 0.1667, 1.0, 0.5459], ["C", 0.3333, 0.3333, 0.5459], ["C", 0.5, 0.6667, 0.5459], ["C", 0.5, 0.1667, 0.5459], ["C", 0.6667, 0.5, 0.5459], ["C", 0.8333, 0.8333, 0.5459], ["C", 0.6667, 1.0, 0.5459], ["C", 0.8333, 0.3333, 0.5459], ["C", 0.0, 0.6667, 0.5459], ["C", 0.0, 0.1667, 0.5459], ["Si", 0.1667, 0.5, 0.5033], ["Si", 0.3333, 0.8333, 0.5033], ["Si", 0.1667, 1.0, 0.5033], ["Si", 0.3333, 0.3333, 0.5033], ["Si", 0.5, 0.6667, 0.5033], ["Si", 0.5, 0.1667, 0.5033], ["Si", 0.6667, 0.5, 0.5033], ["Si", 0.8333, 0.8333, 0.5033], ["Si", 0.6667, 1.0, 0.5033], ["Si", 0.8333, 0.3333, 0.5033], ["Si", 0.0, 0.6667, 0.5033], ["Si", 0.0, 0.1667, 0.5033], ["C", 0.1667, 0.6667, 0.4891], ["C", 0.3333, 0.0, 0.4891], ["C", 0.1667, 0.1667, 0.4891], ["C", 0.3333, 0.5, 0.4891], ["C", 0.5, 0.8333, 0.4891], ["C", 0.5, 0.3333, 0.4891], ["C", 0.6667, 0.6667, 0.4891], ["C", 0.8333, 0.0, 0.4891], ["C", 0.6667, 0.1667, 0.4891], ["C", 0.8333, 0.5, 0.4891], ["C", 0.0, 0.8333, 0.4891], ["C", 0.0, 0.3333, 0.4891], ["Si", 0.1667, 0.6667, 0.4467], ["Si", 0.3333, 0.0, 0.4467], ["Si", 0.1667, 0.1667, 0.4467], ["Si", 0.3333, 0.5, 0.4467], ["Si", 0.5, 0.8333, 0.4467], ["Si", 0.5, 0.3333, 0.4467], ["Si", 0.6667, 0.6667, 0.4467], ["Si", 0.8333, 0.0, 0.4467], ["Si", 0.6667, 0.1667, 0.4467], ["Si", 0.8333, 0.5, 0.4467], ["Si", 0.0, 0.8333, 0.4467], ["Si", 0.0, 0.3333, 0.4467], ["C", 1.0, 0.5, 0.4326], ["C", 0.1667, 0.8333, 0.4326], ["C", 0.0, 0.0, 0.4326], ["C", 0.1667, 0.3333, 0.4326], ["C", 0.3333, 0.6667, 0.4326], ["C", 0.3333, 0.1667, 0.4326], ["C", 0.5, 0.5, 0.4326], ["C", 0.6667, 0.8333, 0.4326], ["C", 0.5, 1.0, 0.4326], ["C", 0.6667, 0.3333, 0.4326], ["C", 0.8333, 0.6667, 0.4326], ["C", 0.8333, 0.1667, 0.4326], ["Si", 1.0, 0.5, 0.39], ["Si", 0.1667, 0.8333, 0.39], ["Si", 0.0, 0.0, 0.39], ["Si", 0.1667, 0.3333, 0.39], ["Si", 0.3333, 0.6667, 0.39], ["Si", 0.3333, 0.1667, 0.39], ["Si", 0.5, 0.5, 0.39], ["Si", 0.6667, 0.8333, 0.39], ["Si", 0.5, 1.0, 0.39], ["Si", 0.6667, 0.3333, 0.39], ["Si", 0.8333, 0.6667, 0.39], ["Si", 0.8333, 0.1667, 0.39], ["C", 0.1667, 0.6667, 0.3758], ["C", 0.3333, 0.0, 0.3758], ["C", 0.1667, 0.1667, 0.3758], ["C", 0.3333, 0.5, 0.3758], ["C", 0.5, 0.8333, 0.3758], ["C", 0.5, 0.3333, 0.3758], ["C", 0.6667, 0.6667, 0.3758], ["C", 0.8333, 0.0, 0.3758], ["C", 0.6667, 0.1667, 0.3758], ["C", 0.8333, 0.5, 0.3758], ["C", 0.0, 0.8333, 0.3758], ["C", 0.0, 0.3333, 0.3758], ["H", 0.1667, 0.6667, 0.3518], ["H", 0.3333, 0.0, 0.3518], ["H", 0.1667, 0.1667, 0.3518], ["H", 0.3333, 0.5, 0.3518], ["H", 0.5, 0.8333, 0.3518], ["H", 0.5, 0.3333, 0.3518], ["H", 0.6667, 0.6667, 0.3518], ["H", 0.8333, 0.0, 0.3518], ["H", 0.6667, 0.1667, 0.3518], ["H", 0.8333, 0.5, 0.3518], ["H", 0.0, 0.8333, 0.3518], ["H", 0.0, 0.3333, 0.3518], ["Si", 0.9948, 0.4948, 0.9986], ["Si", 0.1654, 0.8315, 0.0074], ["Si", 0.9998, 0.0017, 0.9988], ["Si", 0.1675, 0.3346, 0.9994], ["Si", 0.3373, 0.6689, 0.9996], ["Si", 0.3323, 0.1658, 0.9988], ["Si", 0.4995, 0.4943, 0.9988], ["Si", 0.6702, 0.8324, 0.9978], ["Si", 0.5022, 0.9966, 0.0004], ["Si", 0.6637, 0.33, 0.9988], ["Si", 0.8291, 0.662, 0.0005], ["Si", 0.8326, 0.1642, 0.0005], ["C", 0.1645, 0.6631, 0.0132], ["C", 0.3337, 0.9988, 0.0137], ["C", 0.1669, 0.1666, 0.0131], ["C", 0.3346, 0.4995, 0.0135], ["C", 0.5034, 0.8325, 0.0141], ["C", 0.4991, 0.3298, 0.0139], ["C", 0.6637, 0.664, 0.0135], ["C", 0.8335, 0.9986, 0.0139], ["C", 0.6667, 0.1662, 0.014], ["C", 0.8311, 0.4961, 0.0138], ["C", 0.9986, 0.8331, 0.0138], ["C", 0.9997, 0.3322, 0.0138], ["Si", 0.1659, 0.6652, 0.057], ["Si", 0.3339, 0.0005, 0.0572], ["Si", 0.1667, 0.1672, 0.056], ["Si", 0.3343, 0.4999, 0.0561], ["Si", 0.5018, 0.8331, 0.0563], ["Si", 0.5, 0.3332, 0.0563], ["Si", 0.665, 0.6658, 0.056], ["Si", 0.833, 0.9997, 0.0563], ["Si", 0.6671, 0.167, 0.0564], ["Si", 0.8321, 0.4981, 0.0563], ["Si", 0.9993, 0.8335, 0.0572], ["Si", 0.9996, 0.3329, 0.0563], ["C", 0.1667, 0.5, 0.0707], ["C", 0.3333, 0.8333, 0.0707], ["C", 0.1667, 1.0, 0.0707], ["C", 0.3333, 0.3333, 0.0707], ["C", 0.5, 0.6667, 0.0707], ["C", 0.5, 0.1667, 0.0707], ["C", 0.6667, 0.5, 0.0707], ["C", 0.8333, 0.8333, 0.0707], ["C", 0.6667, 1.0, 0.0707], ["C", 0.8333, 0.3333, 0.0707], ["C", 0.0, 0.6667, 0.0707], ["C", 0.0, 0.1667, 0.0707], ["Si", 0.1667, 0.5, 0.1133], ["Si", 0.3333, 0.8333, 0.1133], ["Si", 0.1667, 1.0, 0.1133], ["Si", 0.3333, 0.3333, 0.1133], ["Si", 0.5, 0.6667, 0.1133], ["Si", 0.5, 0.1667, 0.1133], ["Si", 0.6667, 0.5, 0.1133], ["Si", 0.8333, 0.8333, 0.1133], ["Si", 0.6667, 1.0, 0.1133], ["Si", 0.8333, 0.3333, 0.1133], ["Si", 0.0, 0.6667, 0.1133], ["Si", 0.0, 0.1667, 0.1133], ["C", 0.1667, 0.6667, 0.1275], ["C", 0.3333, 0.0, 0.1275], ["C", 0.1667, 0.1667, 0.1275], ["C", 0.3333, 0.5, 0.1275], ["C", 0.5, 0.8333, 0.1275], ["C", 0.5, 0.3333, 0.1275], ["C", 0.6667, 0.6667, 0.1275], ["C", 0.8333, 0.0, 0.1275], ["C", 0.6667, 0.1667, 0.1275], ["C", 0.8333, 0.5, 0.1275], ["C", 0.0, 0.8333, 0.1275], ["C", 0.0, 0.3333, 0.1275], ["Si", 0.1667, 0.6667, 0.17], ["Si", 0.3333, 0.0, 0.17], ["Si", 0.1667, 0.1667, 0.17], ["Si", 0.3333, 0.5, 0.17], ["Si", 0.5, 0.8333, 0.17], ["Si", 0.5, 0.3333, 0.17], ["Si", 0.6667, 0.6667, 0.17], ["Si", 0.8333, 0.0, 0.17], ["Si", 0.6667, 0.1667, 0.17], ["Si", 0.8333, 0.5, 0.17], ["Si", 0.0, 0.8333, 0.17], ["Si", 0.0, 0.3333, 0.17], ["C", 1.0, 0.5, 0.184], ["C", 0.1667, 0.8333, 0.184], ["C", 0.0, 0.0, 0.184], ["C", 0.1667, 0.3333, 0.184], ["C", 0.3333, 0.6667, 0.184], ["C", 0.3333, 0.1667, 0.184], ["C", 0.5, 0.5, 0.184], ["C", 0.6667, 0.8333, 0.184], ["C", 0.5, 1.0, 0.184], ["C", 0.6667, 0.3333, 0.184], ["C", 0.8333, 0.6667, 0.184], ["C", 0.8333, 0.1667, 0.184], ["Si", 1.0, 0.5, 0.2266], ["Si", 0.1667, 0.8333, 0.2266], ["Si", 0.0, 0.0, 0.2266], ["Si", 0.1667, 0.3333, 0.2266], ["Si", 0.3333, 0.6667, 0.2266], ["Si", 0.3333, 0.1667, 0.2266], ["Si", 0.5, 0.5, 0.2266], ["Si", 0.6667, 0.8333, 0.2266], ["Si", 0.5, 1.0, 0.2266], ["Si", 0.6667, 0.3333, 0.2266], ["Si", 0.8333, 0.6667, 0.2266], ["Si", 0.8333, 0.1667, 0.2266], ["C", 0.1667, 0.6667, 0.2408], ["C", 0.3333, 0.0, 0.2408], ["C", 0.1667, 0.1667, 0.2408], ["C", 0.3333, 0.5, 0.2408], ["C", 0.5, 0.8333, 0.2408], ["C", 0.5, 0.3333, 0.2408], ["C", 0.6667, 0.6667, 0.2408], ["C", 0.8333, 0.0, 0.2408], ["C", 0.6667, 0.1667, 0.2408], ["C", 0.8333, 0.5, 0.2408], ["C", 0.0, 0.8333, 0.2408], ["C", 0.0, 0.3333, 0.2408], ["H", 0.1667, 0.6667, 0.2649], ["H", 0.3333, 0.0, 0.2649], ["H", 0.1667, 0.1667, 0.2649], ["H", 0.3333, 0.5, 0.2649], ["H", 0.5, 0.8333, 0.2649], ["H", 0.5, 0.3333, 0.2649], ["H", 0.6667, 0.6667, 0.2649], ["H", 0.8333, 0.0, 0.2649], ["H", 0.6667, 0.1667, 0.2649], ["H", 0.8333, 0.5, 0.2649], ["H", 0.0, 0.8333, 0.2649], ["H", 0.0, 0.3333, 0.2649], ["Hf", 0.2457, 0.8479, 0.7955], ["O", 0.8167, 0.6501, 0.6538], ["O", 0.5471, 0.7317, 0.7674], ["O", 0.1716, 0.8325, 0.6532], ["O", 0.4184, 0.9255, 0.8259], ["Hf", 0.5549, 0.5662, 0.7913], ["O", 0.2017, 0.9195, 0.8723], ["O", 0.9848, 0.4836, 0.9617], ["O", 0.8268, 0.6606, 0.9649], ["Hf", 0.6626, 0.5113, 0.682], ["O", 0.4074, 0.7985, 0.8778], ["O", 0.13, 0.6651, 0.8244], ["O", 0.7573, 0.6581, 0.7661], ["O", 0.1594, 0.4919, 0.9118], ["Y", 0.8783, 0.3499, 0.6858], ["O", 0.9555, 0.8227, 0.8286], ["O", 0.3392, 0.0367, 0.7139], ["O", 0.3426, 0.0779, 0.7932], ["O", 0.8116, 0.507, 0.7115], ["O", 0.394, 0.8465, 0.7697], ["O", 0.5406, 0.6449, 0.8955], ["O", 0.3558, 0.5204, 0.7162], ["O", 0.6628, 0.335, 0.6553], ["Hf", 0.1731, 0.346, 0.6979], ["O", 0.9544, 0.5995, 0.8794], ["O", 0.8315, 0.1656, 0.9631], ["O", 0.6349, 0.1784, 0.7774], ["O", 0.0165, 0.5215, 0.6525], ["Y", 0.1691, 0.5783, 0.8675], ["Hf", 0.9671, 0.4904, 0.8015], ["Y", 0.6083, 0.9632, 0.7925], ["Hf", 0.4793, 0.295, 0.9313], ["O", 0.5101, 0.0004, 0.9643], ["Hf", 0.5345, 0.2407, 0.8087], ["O", 0.8178, 0.3064, 0.915], ["Y", 0.371, 0.5494, 0.9327], ["O", 0.4912, 0.4724, 0.9616], ["O", 0.1694, 0.3406, 0.654], ["Hf", 0.9619, 0.6774, 0.7446], ["O", 0.1929, 0.1823, 0.7112], ["Hf", 0.0072, 0.3241, 0.9333], ["O", 0.5025, 0.0073, 0.654], ["Hf", 0.3235, 0.645, 0.7502], ["O", 0.3641, 0.3503, 0.9043], ["O", 0.9954, 0.9981, 0.6537], ["Hf", 0.4066, 0.9844, 0.8692], ["O", 0.344, 0.4947, 0.7801], ["Hf", 0.469, 0.4724, 0.8678], ["O", 0.6745, 0.1981, 0.711], ["Hf", 0.9918, 0.9736, 0.7971], ["Y", 0.7628, 0.3606, 0.8685], ["O", 0.1483, 0.1564, 0.7792], ["O", 0.2897, 0.4674, 0.8546], ["O", 0.645, 0.8855, 0.7119], ["O", 0.97, 0.1401, 0.9098], ["Hf", 0.7399, 0.8118, 0.7409], ["Hf", 0.5011, 0.7053, 0.6867], ["O", 0.6548, 0.3241, 0.9609], ["Hf", 0.9867, 0.8017, 0.8712], ["O", 0.5362, 0.3677, 0.771], ["O", 0.8649, 0.472, 0.7629], ["Hf", 0.653, 0.1097, 0.9332], ["Y", 0.8521, 0.5511, 0.9293], ["O", 0.8128, 0.9529, 0.7785], ["O", 0.3403, 0.6768, 0.9638], ["O", 0.8281, 0.175, 0.6521], ["O", 0.6381, 0.6471, 0.7079], ["O", 0.3396, 0.1656, 0.9624], ["O", 0.541, 0.1885, 0.852], ["Y", 0.1292, 0.9695, 0.6885], ["O", 0.5819, 0.6717, 0.8339], ["O", 0.1313, 0.6475, 0.7662], ["O", 0.0334, 0.1121, 0.8348], ["O", 0.7072, 0.0108, 0.8424], ["O", 0.961, 0.2187, 0.7052], ["O", 0.0998, 0.4984, 0.707], ["O", 0.4962, 0.1252, 0.9097], ["O", 0.0855, 0.7576, 0.7092], ["Y", 0.3201, 0.1826, 0.7479], ["O", 0.5043, 0.5194, 0.6552], ["Hf", 0.4919, 0.1421, 0.6842], ["O", 0.9558, 0.3288, 0.8602], ["O", 0.5258, 0.3289, 0.7103], ["Hf", 0.8521, 0.9232, 0.929], ["O", 0.4681, 0.3884, 0.8251], ["O", 0.0712, 0.857, 0.7729], ["O", 0.1653, 0.3454, 0.9625], ["O", 0.358, 0.753, 0.7093], ["Hf", 0.1794, 0.6787, 0.6818], ["Hf", 0.6109, 0.8189, 0.8681], ["O", 0.6796, 0.976, 0.9064], ["O", 0.6545, 0.8299, 0.6535], ["O", 0.3377, 0.671, 0.6535], ["Hf", 0.9028, 0.1194, 0.8645], ["O", 0.689, 0.8404, 0.9609], ["O", 0.8323, 0.8932, 0.8774], ["O", 0.9215, 0.8918, 0.7175], ["O", 0.7662, 0.4085, 0.821], ["O", 0.9248, 0.7904, 0.9152], ["Hf", 0.6766, 0.3339, 0.7425], ["O", 0.6456, 0.4394, 0.8995], ["Y", 0.8334, 0.0136, 0.6824], ["Y", 0.1971, 0.3259, 0.8123], ["O", 0.0264, 0.3544, 0.7976], ["O", 0.3387, 0.1527, 0.6554], ["O", 0.9939, 0.9996, 0.9625]]}, "definitions": "The barrier for holes is the channel's valence edge less the insulator's, and that for electrons is the insulator's conduction edge less the channel's. By our own rule, the glass's valence edge passes over one filled level for every 20 anions, which in oxides usually puts it 0.2 to 0.7 eV under the highest, and with nitrogen can put it further. Its conduction edge passes over up to as many empty levels that are spread over fewer than ten atoms.", "run_times": ["r²SCAN and HSE06 on the channel's crystal (8 atoms): 8 s on 16 vCPUs (Intel Xeon).", "melt, quench and vibrations of the glass with PET-MAD, 6 runs (97 atoms): 1,533 to 2,542 s each on 4 vCPUs (AMD EPYC).", "r²SCAN relaxation of the glass in the DFT code, 6 runs (97 atoms): 140 to 791 s each on 16 vCPUs (AMD EPYC, Intel Xeon).", "levels of the glass in the DFT code, once with HSE06 and twice with dielectric-dependent PBE0, 6 runs (97 atoms): 467 to 721 s each on 16 vCPUs (AMD EPYC, Intel Xeon).", "melt and quench of the insulator on the channel with PET-MAD, 10 runs (274 atoms): 787 to 1,891 s each on 16 vCPUs (AMD EPYC, Intel Xeon).", "r²SCAN relaxation of the stack in the DFT code, 10 runs (370 atoms): 219 to 894 s each on 16 vCPUs (AMD EPYC, Intel Xeon)."]}